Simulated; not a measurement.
{"formula": "Mg2RhAu3", "space_group": "Pm", "property": "orbital make-up of the electronic states", "method": {"name": "r²SCAN, with Löwdin's projections of the states", "program": "our DFT code", "known_error": "In our tests on 61 crystals, our DFT code and VASP agreed within 0.05 eV on a centre and 1 point on a share nine times in ten, but another choice of orbitals often changes a share by 10 to 60% of itself, and typically moves a centre by 0.1 eV, or by 0.3 for an early metal's d and 0.7 for a metal's p."}, "notes": ["Our DFT code projects the states on free atoms' orbitals, made orthogonal by Löwdin's method, and our own script averages over energy, so counts and shares are approximate.", "A shell's centre is the mean energy of the middle 80% of its filled states, over all its element's atoms, and its marks are the means around their 10% and 90% points. Its count includes its share of the bonds, so a formally empty shell has one too.", "Energies are from the Fermi level, and states are counted down to −12 eV. A shell may have gaps between its marks, so its centre is a mean and needn't be a level. Weight in a distant band can pull a mark far out, and the centre too.", "Densities of states are of both spins, and are converged to about 5%, except beside narrow peaks and in dips. Those at the Fermi level are averaged over about 0.1 eV, so beside a steep edge they take in its tail.", "These states are calculated without spin–orbit coupling, which would split Au 5d."], "caution": "Some of these results are doubtful; see the notes after them.", "values": {"filled_shells": {"Rh 4d": {"electrons_per_atom": 8.8, "centre_eV": -1.58, "lower_mark_eV": -4.4, "upper_mark_eV": -0.5}, "Au 5d": {"electrons_per_atom": 9.8, "centre_eV": -4.76, "lower_mark_eV": -6.1, "upper_mark_eV": -2.8}}, "states_at_the_fermi_level_per_eV_per_atom": 0.43, "mean_states_per_eV_per_atom_in_ranges_from_the_fermi_level": {"−1.5 to 0 eV": 0.83, "−0.3 to 0 eV": 0.5, "0 to 0.3 eV": 0.38, "0 to 1.5 eV": 0.34}, "shares_at_the_fermi_level_percent": {"Rh 4d": 41, "Au 5d": 10, "the rest": 49}, "states_at_the_fermi_level_per_eV_per_atom_of_its_element": {"Rh 4d": 1.05, "Au 5d": 0.085}}, "structure": {"cell": {"a": 4.943, "b": 4.68, "c": 4.989, "beta": 119.73}, "sites": [["Mg", "1a", 0, 0, 0], ["Mg", "1b", 0.3845, 0.5, 0.9982], ["Rh", "1a", 0.6855, 0, 0.3332], ["Au", "1a", 0.3457, 0, 0.6742], ["Au", "1b", 0.0222, 0.5, 0.3157], ["Au", "1b", 0.693, 0.5, 0.649]], "relaxed_in": "r²SCAN", "starting_structure": "a calculated one from the Open Quantum Materials Database"}, "ground_state": {"method": "r²SCAN", "program": "our DFT code", "energy_above_hull_meV_per_atom": 94, "magnetic_order": "none"}, "notes_on_the_results": {"notes": ["Within 1.5 eV of the Fermi level the density of states, per eV and atom and averaged over about 0.1 eV, is highest (1.24) at −1.20 eV. It stays above half of that from −2.18 to −0.38 eV, which reaches beyond those 1.5 eV. Within 1.5 eV of the Fermi level it is lowest (0.31) at +1.35 eV.", "The rest of the states lies in shells that aren't named, such as most elements' outer s, or in no orbital, as between the atoms. At the Fermi level it is so large that the named shells are a poor description. Most metals' empty p shells aren't projected on, so their neighbours' counts and shares take in part of that weight."]}, "run_times": {"this_property": ["Our DFT code, r²SCAN single point with density of states (6 atoms, 8×8×8 k-mesh, 3,150-point k-mesh for the density of states): 44 s on 16 vCPUs (AMD EPYC)."]}}